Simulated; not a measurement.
{"formula": "Cu(OH)Cl", "space_group": "P2_1/c", "property": "relaxed structure and formation energy", "method": {"name": "r²SCAN+rVV10", "program": "dft", "known_error": "On layered crystals in our tests, it missed measured formation enthalpies by 0.08 eV per atom and volumes by 1.9% on average. Its competing phases and elements may have used one too. Put on one zero, their energies agreed within 0.13 meV per atom in nine of ten, but about one magnetic run in fifty ended in another state."}, "notes": ["The hull is built from a list of measured and predicted phases of these elements, in the same method. Most of those were relaxed by a learned potential and then loosely by DFT, which in a few left the potential's cell as it was.", "In our tests the cohesive energies of 22 transition metals missed by 0.4 eV per atom on average, and a compound carries its elements' errors in proportion.", "The formation energy leaves out zero-point energy, which matters with so much hydrogen.", "The formation energy is relative to fcc Cu, O₂ molecules, H₂ molecules and Cl₂ molecules.", "The relaxed crystal is itself among the listed phases, one from the Materials Project.", "Its gap is called direct or indirect in the zone of the magnetic cell, which is twice as large as the crystal's primitive cell and folds its bands.", "Without a U, the gap in r²SCAN+rVV10 of a compound with moments on an open d shell can be several times too narrow.", "r²SCAN+rVV10 can choose the wrong magnetic order, or give one to a crystal that really has none."], "caution": "Some of these results are doubtful; see the notes after them.", "structure": {"cell": {"a": 6.196, "b": 6.619, "c": 5.525, "beta": 117.81}, "sites": [["Cu", "4e", 0.0294, 0.117, 0.2796], ["O", "4e", 0.1199, 0.6465, 0.9667], ["H", "4e", 0.2976, 0.6612, 0.0635], ["Cl", "4e", 0.3154, 0.0884, 0.1332]], "relaxed_in": "r²SCAN+rVV10", "before_relaxation": {"source": "a calculated one from the Materials Project", "space_group": "P2_1/c", "cell": {"a": 6.009, "b": 6.827, "c": 5.674, "beta": 114.38}, "sites": [["Cu", "4e", 0.0114, 0.1215, 0.2708], ["O", "4e", 0.1219, 0.6387, 0.9449], ["H", "4e", 0.3013, 0.6405, 0.006], ["Cl", "4e", 0.3155, 0.0931, 0.1298]]}}, "values": {"formation_energy_eV_per_atom": -0.921, "energy_above_hull_meV_per_atom": 0, "cohesive_energy_eV_per_atom": 3.58, "band_gap_eV": 0.93, "gap_is_direct": false, "least_direct_gap_eV": 0.98, "density_g_per_cm3": 3.84, "volume_Å3_per_atom": 12.52, "magnetic_order": "antiferromagnetic", "kind_of_order_is_decided_in_this_method": true, "net_moment_μB_per_formula_unit": 0.0, "dimensions_of_bonding": 2, "is_polar": false, "nearest_neighbours_Å": {"O–H": 0.98, "Cu–O": 1.97, "H–Cl": 2.25}, "neighbours": {"Cu": "3 O (1 at 1.97, 1 at 2.00 and 1 at 2.02 Å) and 3 Cl (1 at 2.27, 1 at 2.66 and 1 at 2.74 Å) [CuO₃Cl₃ octahedron, uneven bonds, angles 78 to 109°]", "O": "1 H at 0.98 Å and 3 Cu (1 at 1.97, 1 at 2.00 and 1 at 2.02 Å)", "H": "1 O at 0.98 Å, facing 1 Cl at 2.25 Å (O–H···Cl 158°)", "Cl": "1 H at 2.25 Å (bonded to another atom) and 3 Cu (1 at 2.27, 1 at 2.66 and 1 at 2.74 Å)"}, "shortest_distances_of_other_pairs_Å": {"Cu–Cu": 3.05}, "lowest_mixture_of_other_formulas": [{"formula": "Cu2(OH)3Cl", "space_group": "Pnma", "share_of_atoms": 0.75, "formation_energy_eV_per_atom": -0.949, "structure_is_from": "the Materials Project"}, {"formula": "CuCl2", "space_group": "C2/m", "share_of_atoms": 0.25, "formation_energy_eV_per_atom": -0.804, "structure_is_from": "the Materials Project"}], "energy_above_that_mixture_meV_per_atom": -7}, "measured": ["Measured: band gap 2.4 eV (monoclinic Phase-I, powder, UV/Vis absorption).", "Measured on Cu2Cl2(OH)2 (hexagonal): density 3.78 g/cm³.", "Measured: optical gap 2.4 eV (roughly, taking the absorption edge as indirect, at room temperature, by optical absorption, on a powder).", "Measured: volume 12.85 Å³/atom (diffraction)."], "notes_on_the_results": {"notes": ["DFT reaches this structure both by itself and after a learned potential has taken the relaxation's first steps. No distortion of lower symmetry was looked for, except any that an order of spins or orbitals brings, so the crystal may be unstable against one.", "The strongest bonds, judged by their lengths, form layers, and the shortest contact between those is H–Cl at 2.25 Å. Between atoms other than H it is O–Cl at 3.17 Å.", "Learned potentials relaxed some other structures of this formula and put them higher, and DFT didn't calculate them, so one may still be lower.", "In its magnetic order, a distortion shifts atoms by up to 0.01 Å, which is averaged out in the structure that is given."]}, "run_times": {"relaxation_and_ground_state": ["r²SCAN+rVV10 single point, 3 runs (16 atoms): from 6 s (90 k-points, light settings) to 15 s (48 k-points, spin-polarised) on 4 vCPUs (AMD EPYC), summing to 36 s.", "r²SCAN+rVV10 single point, 17 runs (spin-polarised): from 5 s (16 atoms, 90 k-points, light settings) to 14 s (32 atoms, 63 k-points, light settings) on 16 vCPUs (AMD EPYC), summing to 2.6 min.", "r²SCAN+rVV10 relaxation, 8 runs (spin-polarised): from 9 s (16 atoms, 48 k-points, 2 steps) to 49 s (32 atoms, 45 k-points, 8 steps) on 16 vCPUs (AMD EPYC), summing to 2.8 min.", "r²SCAN+rVV10 single point with band energies, 2 runs (32 atoms, 90 k-points, spin-polarised): 26 s (bands at 15 k-points) and 46 s (bands at 197 k-points) on 16 vCPUs (AMD EPYC).", "Together these used 1.8 vCPU-hours."]}}